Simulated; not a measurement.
{"formula": "CsAg3SeS", "space_group": "P3m1", "property": "spin–orbit splittings at the band edges", "method": {"name": "r²SCAN with spin–orbit coupling", "program": "dft", "known_error": "In our tests on 11 semiconductors with no atom heavier than tellurium, r²SCAN's split-off energies were typically 5% under the measured ones (in Carrier and Wei, arXiv:cond-mat/0403409), while its gaps are usually too narrow, and its spin splittings have had only one test against measurement (Sakano et al., arXiv:1205.3005)."}, "notes": ["The bands, and so the gap, were made self-consistent with spin–orbit coupling, with no atom moved.", "Coordinates of k are in the reciprocal axes of the conventional cell.", "The remaining notes are on the crystal's structure and ground state.", "r²SCAN+rVV10 puts Cu's and Ag's filled d levels too high, so such a compound's gap is typically 0.6 to 1.1 eV too narrow, and can close."], "structure": {"cell": {"a": 5.92, "c": 5.961}, "sites": [["Cs", "1a", 0, 0, 0], ["Ag", "3d", 0.5006, 0.4994, 0.4809], ["Se", "1b", "1/3", "2/3", 0.7836], ["S", "1c", "2/3", "1/3", 0.1998]], "relaxed_in": "r²SCAN+rVV10", "starting_structure": "a calculated one from the Open Quantum Materials Database"}, "values": {"r²SCAN_gap_without_the_coupling_eV": 2.18, "r²SCAN_gap_with_the_coupling_eV": 2.12, "valence_top_at": "A", "conduction_bottom_at": "near k = (0, 0, 0.1)", "valence_spin_splitting_meV": 0, "valence_spin_splitting_coefficient_α_eV_Å": "under 0.05", "conduction_spin_splitting_meV": 0}, "ground_state": {"method": "r²SCAN+rVV10", "program": "dft", "energy_above_hull_meV_per_atom": 40, "magnetic_order": "none"}, "notes_on_the_results": {"notes": ["Without the coupling, neither edge is a threefold level that lies clear of the other bands, so no split-off energy is given.", "Spins at the valence edge: the band's two branches lie within 1 meV of each other. Near A they have no splitting that is linear in k, or one with a coefficient under 0.05 eV Å. The fit gives about 0.008, which is too small to be resolved here.", "Spins at the conduction edge: the band's two branches lie within 1 meV of each other. The edge lies 0.110 Å⁻¹ from Γ, where time reversal makes them meet, and 53 meV lower than the band there. That is more than the splitting, so the edge has been moved by something else, and no linear coefficient describes it."]}, "run_times": {"this_property": ["r²SCAN single point, 2 runs (6 atoms): 8 s (4×4×4 k-mesh) and 21 s (336 k-points) on 4 vCPUs (Intel Xeon).", "r²SCAN single point with band energies, 2 runs (6 atoms, 4×4×4 k-mesh): 12 s (bands at 16 k-points) and 17 s (bands at 59 k-points) on 4 vCPUs (Intel Xeon).", "r²SCAN+SOC single point with band energies (6 atoms, 4×4×4 k-mesh, with a search for the band edges over many further k-points): 13 s on 16 vCPUs (AMD EPYC).", "Together these used 7.3 vCPU-minutes."]}}